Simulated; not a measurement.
{"formula": "SrCa2Si3O9", "space_group": "P-1", "property": "band gap", "method": {"name": "HSE06, without phonons or spin–orbit coupling, but for the values that name the coupling", "program": "dft"}, "structure": {"cell": {"a": 6.666, "b": 6.673, "c": 9.422, "alpha": 83.03, "beta": 70.14, "gamma": 77.1}, "sites": [["Sr", "2i", 0.1993, 0.0722, 0.1471], ["Ca", "2i", 0.2593, 0.7313, 0.5048], ["Ca", "2i", 0.4387, 0.5647, 0.8302], ["Si", "2i", 0.0159, 0.5566, 0.1963], ["Si", "2i", 0.2185, 0.2298, 0.5177], ["Si", "2i", 0.3457, 0.0959, 0.786], ["O", "2i", 0.007, 0.6428, 0.3583], ["O", "2i", 0.103, 0.2322, 0.8823], ["O", "2i", 0.1262, 0.6205, 0.7648], ["O", "2i", 0.142, 0.1235, 0.4086], ["O", "2i", 0.2592, 0.4767, 0.0918], ["O", "2i", 0.3049, 0.0412, 0.6322], ["O", "2i", 0.3952, 0.8999, 0.8927], ["O", "2i", 0.3944, 0.3729, 0.4435], ["O", "2i", 0.4697, 0.7695, 0.2521]], "relaxed_in": "r²SCAN", "starting_structure": "a guess, made by putting other elements into another crystal's structure, and relaxing or resizing it with learned potentials"}, "values": {"band_gap_eV": 6.46, "gap_type": "direct", "valence_top_at": "Γ", "conduction_bottom_at": "Γ", "least_direct_gap_eV": 6.46, "band_gap_with_spin_orbit_eV": 6.46}, "ground_state": {"method": "r²SCAN", "program": "dft", "energy_above_hull_meV_per_atom": 2, "band_gap_eV": 5.43, "magnetic_order": "none"}, "notes_on_the_results": {"notes": ["Spin–orbit coupling doesn't change the gap in r²SCAN on this structure, and so is taken not to change HSE06's."], "on_the_method": {"known_error": "In our tests on 19 crystals other than halides to which it gave over 6 eV, HSE06 missed the measured gap, mostly an edge of absorption, by 0.65 eV on average, and was usually too narrow."}}, "run_times": {"this_property": ["HSE06 single point with band energies (30 atoms, 18 k-points, bands at 6 k-points): 33 s on 16 vCPUs (AMD EPYC).", "r²SCAN+SOC single point with band energies (30 atoms, 32 k-points, with a search for the band edges over many further k-points): 33 s on 16 vCPUs (AMD EPYC).", "Together these used 18 vCPU-minutes.", "Of these, the runs added for a study of the band edges with spin–orbit coupling (methods run: r²SCAN+SOC) used 8.8 vCPU-minutes.", "A calculation may also rest on runs that weren't added for it."]}}